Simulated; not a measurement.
{"formula": "C20H20Cl2MnN4O2", "space_group": "P-1", "property": "refractive index and optical absorption", "method": {"name": "r²SCAN+rVV10 by independent particles, moved to HSE06's gap, without excitons, local fields, phonons or spin–orbit coupling", "program": "dft", "known_error": "We have no test on magnets, and in our tests on 54 other crystals with direct gaps over 1.2 eV, it missed the refractive index measured below the gap by 3% on average."}, "notes": ["The onsets share the error of HSE06's gap. We have no test on such magnets, and in our tests on 44 magnetic insulators of 3d metals HSE06 missed the measured gap by 0.7 eV on average.", "The remaining notes are on the crystal's structure and ground state.", "Without a U, the gap in r²SCAN+rVV10 of a compound with moments on an open d shell can be several times too narrow.", "r²SCAN+rVV10 can choose the wrong magnetic order, or give one to a crystal that really has none."], "caution": "Some of these results are doubtful; see the notes after them.", "values": {"refractive_index_at_long_wavelengths": 1.79, "electronic_permittivity": 3.22, "refractive_index_at_589_nm": 1.84, "refractive_index_at_589_nm_by_polarisation": {"along a": 1.59, "at 44° from b": 1.88, "at 40° from c": 2.03}, "birefringence_at_long_wavelengths": 0.386, "birefringence_at_589_nm": 0.438, "abbe_number": 19, "onset_of_direct_absorption_at_1_per_μm_eV": 2.77, "onset_above_band_gap_eV": 0.02, "onset_of_direct_absorption_at_10_per_μm_eV": 4.78, "direct_absorption_at_589_nm_per_μm": 0, "efficiency_of_an_ideal_solar_cell_0.5_μm_thick_by_direct_absorption_percent": 2.7}, "structure": {"cell": {"a": 6.654, "b": 8.466, "c": 8.891, "alpha": 83.54, "beta": 75.66, "gamma": 79.24}, "sites": [["N", "2i", 0.0855, 0.8323, 0.8106], ["N", "2i", 0.2703, 0.5634, 0.3043], ["H", "2i", 0.0706, 0.6352, 0.9675], ["H", "2i", 0.1102, 1.0141, 0.6363], ["H", "2i", 0.1787, 0.4346, 0.7708], ["H", "2i", 0.2098, 0.8316, 0.421], ["H", "2i", 0.2191, 0.752, 0.2051], ["H", "2i", 0.2961, 0.2853, 0.6046], ["H", "2i", 0.3548, 0.8793, 0.1146], ["H", "2i", 0.3344, 0.5195, 0.0738], ["H", "2i", 0.3994, 0.1029, 0.3897], ["H", "2i", 0.421, 0.2212, 0.1167], ["Mn", "1a", 0, 0, 0], ["C", "2i", 0.1057, 0.6734, 0.8445], ["C", "2i", 0.1236, 0.8845, 0.66], ["C", "2i", 0.1636, 0.5616, 0.7328], ["C", "2i", 0.179, 0.7821, 0.5405], ["C", "2i", 0.1996, 0.6153, 0.5755], ["C", "2i", 0.2591, 0.5011, 0.4518], ["C", "2i", 0.3033, 0.335, 0.486], ["C", "2i", 0.3282, 0.4631, 0.1904], ["C", "2i", 0.3622, 0.2323, 0.3659], ["C", "2i", 0.3768, 0.2967, 0.2141], ["O", "2i", 0.2159, 0.8495, 0.1314], ["Cl", "2i", 0.3093, 0.1348, 0.8639]], "relaxed_in": "r²SCAN+rVV10", "starting_structure": "a measured one from the Crystallography Open Database"}, "ground_state": {"method": "r²SCAN+rVV10", "program": "dft", "energy_above_hull_meV_per_atom": 184, "magnetic_order": "antiferromagnetic"}, "notes_on_the_results": {"notes": ["Every transition is moved up by 1.50 eV, which makes the least direct gap 2.76 eV, as in HSE06. That is also its band gap.", "The transition across r²SCAN+rVV10's least direct gap is weak: its Kane energy 2|p|²/m is 0.02 eV, as a mean over polarisations. The first transition at that point whose mean Kane energy is 1 eV or more lies 2.09 eV higher.", "Some polarisation reaches 1 per μm at 2.76 eV, and each has done so by 4.36 eV. But they don't all reach it at once until 4.93 eV.", "Up to 10 eV, the mean ε₂, smoothed by 0.1 eV, has 5 peaks, of which the lowest in energy and the most prominent are 4.7 at 5.2 eV, 3.7 at 7.0 eV, 2.5 at 7.8 eV and 2.2 at 8.4 eV.", "Sunlight (AM1.5G) offers 3.5 mA/cm² above the band gap of 2.76 eV, of which a film 500 nm thick on a mirror, with no reflection at its front, absorbs 1.2. With only the radiative loss of a perfect absorber with that gap, a film's efficiency would be 2.7%. That is as uncertain as the absorption near the edge.", "The shift exceeds the gap that it corrects, so the strength of the absorption near the edge is uncertain. Where that absorption is strong, the index is uncertain too, even at long wavelengths. In a magnet one shift for all transitions is crude, and those within an ion's own shell, which colour many such crystals, are missing.", "The remaining notes are on the crystal's structure and ground state.", "Its volume ends 6% smaller than in the measured structure from which it began. The calculation leaves out thermal and zero-point expansion."]}, "run_times": {"this_property": ["HSE06 single point with band energies (98 atoms, 6 k-points, bands at 7 k-points, spin-polarised): 77 s on 32 vCPUs (AMD EPYC).", "r²SCAN+rVV10 single point with independent-particle optics (98 atoms, 48 k-points, 403 bands, k·p interpolation between the k-points, spin-polarised): 4.8 min on 16 vCPUs (AMD EPYC).", "r²SCAN+rVV10 single point with independent-particle optics (98 atoms, 48 k-points, 1 k-point for the optics, 126 empty bands, spin-polarised): 4.3 min on 16 vCPUs (AMD EPYC).", "Together these used 3.1 vCPU-hours."]}}